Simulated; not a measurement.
{"formula": "Fe2P2O7", "space_group": "C2/m", "property": "Bader charges", "method": {"name": "r²SCAN+U (U = 2.5 eV on Fe), with Bader's analysis of the density", "program": "our DFT code", "known_error": "In our tests on over 100 crystals, our DFT code's and VASP's mean charges of an element differed by 0.01 e in the median, and by about 0.3 e at most, in perchlorates, where our DFT code's match a calculation with all the electrons."}, "notes": ["Sites are numbered by element in the order of the structure's list, and are given only where an element's atoms differ by 0.05 e or more.", "A Bader charge is not an oxidation state: in a salt it's usually smaller, and in an alloy it also counts how the atoms share the space.", "Our own script averages the atoms' charges, and gives any maximum of the density on a bond between two like atoms of a non-metal or metalloid to those atoms.", "The remaining notes are on the crystal's structure and ground state.", "In our tests on oxides, the gap in r²SCAN with a U missed measured ones by 0.5 eV on average, and was about as often too wide as too narrow.", "r²SCAN+U can choose the wrong magnetic order, or give one to a crystal that really has none."], "structure": {"cell": {"a": 8.571, "b": 7.539, "c": 7.37, "beta": 123.47}, "sites": [["Fe", "4g", 0, 0.2135, 0], ["P", "4i", 0.1592, 0, 0.7491], ["O", "2c", 0, 0, 0.5], ["O", "4i", 0.0601, 0, 0.8708], ["O", "8j", 0.2314, 0.3309, 0.2082]], "relaxed_in": "r²SCAN+U (U = 2.5 eV on Fe)", "starting_structure": "a calculated one from the Alexandria database"}, "values": {"mean_charges_e": {"Fe": 1.52, "P": 3.91, "O": -1.55}, "charges_of_unlike_sites_e": {"O1": -1.63, "O2": -1.54, "O3": -1.54}, "mean_basin_volumes_Å3": {"Fe": 13.3, "P": 2.8, "O": 17.6}}, "ground_state": {"method": "r²SCAN+U", "program": "our DFT code", "energy_above_hull_meV_per_atom": 84, "magnetic_order": "antiferromagnetic"}, "notes_on_the_results": {"notes": ["The basins leave out 22% of the cell, where the density is under 0.001 electrons per bohr³.", "The remaining notes are on the crystal's structure and ground state.", "The crystal lies 84 meV per atom above another structure of this formula, a measured one (COD 4000291) in space group P2_1/c."]}, "run_times": {"this_property": ["Our DFT code, r²SCAN+U single point with Bader charges (22 atoms, 126 k-points, spin-polarised): 2.0 min on 16 vCPUs (Intel Xeon)."]}}